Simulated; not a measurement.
{"material": "amorphous In₈₂Zn₁₂W₆ oxide", "nominal_atomic_percent": {"In": 32.41, "O": 60.47, "W": 2.37, "Zn": 4.74}, "how_its_cells_were_made": "The learned potential PET-MAD-S 1.6 cooled 6 melts of about 99 atoms (starting temperature 2900 to 3300 K) at 64 to 210 K/ps, with its pressure corrected to DFT's, to 45% of their starting temperature, and then to 300 K in a few ps. VASP, in r²SCAN+rVV10 without spin, then relaxed each glass's atoms and volume at 0 K. Springs kept the hot anions from pairing. So fast a quench leaves more disorder than a real glass has, and the composition may really crystallise or unmix.", "cell": "Number 2 of 6. One cell's values scatter about the glass's.", "atoms_in_the_cell": {"In": 32, "O": 61, "W": 3, "Zn": 4}, "structure": {"method": "A learned potential's quench, last relaxed in r²SCAN+rVV10 by our DFT code.", "cubic_cell_side_angstrom": 10.938, "positions_angstrom": {"In": [[4.55, 2.8, 3.58], [9.92, 7.3, 2.92], [4.24, 5.44, 6.2], [2.19, 0.05, 5.23], [7.21, 9.07, 2.33], [4.3, 10.68, 2.35], [5.19, 2.54, 8.23], [4.89, 8.13, 0.02], [9.98, 3.67, 1.74], [7.17, 3.58, 5.44], [1.5, 1.66, 2.43], [7.26, 7.38, 5.46], [7.94, 6.45, 0.39], [4.77, 5.85, 2.8], [10.32, 5.16, 9.24], [4.4, 2.59, 0.41], [1.36, 7.36, 7.35], [10.1, 2.04, 5.3], [9.89, 5.16, 5.82], [7.13, 0.15, 10.75], [10.65, 8.38, 10.8], [10.39, 0.67, 10.68], [6.66, 10.91, 5.4], [5.1, 10.26, 8.01], [1.85, 5.19, 1.14], [4.31, 8.64, 5.21], [7.96, 8.24, 8.66], [6.51, 5.45, 8.62], [7.59, 1.63, 2.81], [1.62, 4.94, 4.28], [2.52, 10.45, 10.41], [1.9, 8.33, 2.46]], "O": [[3.93, 10.43, 6.28], [7.56, 6.67, 7.37], [8.16, 4.73, 9.76], [6.1, 7.05, 1.71], [6.45, 1.05, 7.34], [0.05, 4.57, 0.13], [6.85, 9.88, 9.11], [2.99, 1.03, 0.94], [5.82, 9.82, 0.89], [3.59, 1.35, 8.84], [0.45, 3.36, 8.46], [3.46, 4.18, 4.8], [0.7, 7.08, 1.22], [3.91, 4.05, 1.85], [0.39, 3.72, 5.49], [8.07, 5.48, 4.94], [1.74, 1.62, 6.69], [8.21, 0.02, 1.62], [3.16, 1.25, 3.69], [5.75, 9.86, 3.75], [0.71, 10.07, 0.48], [5.27, 6.8, 4.82], [3.64, 6.24, 10.93], [6.01, 1.84, 10.16], [10.02, 0.66, 7.18], [6.5, 7.15, 9.94], [9.02, 5.62, 2.0], [7.88, 3.24, 1.42], [9.25, 8.89, 6.95], [6.23, 9.08, 6.4], [8.75, 3.07, 6.69], [3.92, 9.28, 9.4], [2.95, 9.48, 3.86], [8.91, 3.09, 3.78], [2.67, 3.71, 10.35], [10.6, 6.16, 7.43], [8.57, 0.43, 4.57], [8.31, 8.31, 3.96], [0.91, 9.65, 6.43], [6.0, 4.37, 3.68], [8.83, 8.23, 1.17], [0.06, 6.3, 4.41], [0.47, 0.8, 4.18], [3.15, 3.77, 7.85], [5.49, 1.56, 2.03], [9.39, 7.08, 9.77], [0.1, 9.01, 3.2], [1.09, 3.79, 2.58], [1.16, 0.92, 9.36], [9.66, 9.98, 9.39], [3.31, 9.11, 1.14], [2.85, 7.07, 6.01], [5.13, 4.19, 9.71], [4.4, 6.15, 8.2], [2.73, 6.34, 2.87], [1.77, 5.96, 8.99], [10.64, 1.72, 1.45], [5.84, 4.15, 6.97], [0.78, 8.76, 8.77], [6.23, 1.89, 4.62], [8.66, 1.52, 9.83]], "W": [[1.9, 2.33, 8.27], [3.35, 5.21, 9.44], [10.5, 9.9, 7.66]], "Zn": [[8.36, 1.59, 7.93], [7.72, 4.72, 3.01], [7.58, 3.06, 10.5], [9.94, 10.32, 3.81]]}}, "density": {"method": "The volume that VASP's r²SCAN+rVV10 gave after the learned potential's quench.", "known_error": "It was 4% from the measured density (root mean square) in 45 oxide glasses and dense films.", "g_per_cm3": 6.93}, "thermal_conductivity": {"method": "Calculated by the harmonic theory of Allen and Feldman, in r²SCAN+rVV10 without spin, by our plane-wave PAW DFT code. That relaxed the cell's atoms again at its volume, to 0.003 eV/Å, and found its force constants by perturbation theory, at 500 eV and Γ. They were interpolated to 4×4×4 wavevectors, with the long-ranged forces of the Born charges. A mode's diffusivity sums its couplings to the others by the heat flux, and we gave that sum's delta function a Gaussian's standard deviation of 0.99 meV, which is four spacings of the lower half of the modes. The modes have Bose–Einstein statistics, and the structure is frozen at every temperature. Anharmonicity, the long free paths of sound waves, any electrons' heat and a film's interfaces are left out.", "known_error": "It usually reads low, and it failed its check on films. For about 55 bulk oxide glasses at room temperature, it gave a median 0.8 of the measured value, and 0.65 to 1.1 for eight in ten. About a quarter of those were measured as diffusivities, which we multiplied by our own heat capacities. For 19 oxide and nitride films the median was 0.8 too, but that range was 0.5 to 1.6, and it predicted the changes between one laboratory's films no better than assuming none. In–Zn and In–Ga–Zn oxides read 0.45 to 0.75, and no oxide of Hf or Zr could be checked. Other temperatures are nearly unchecked, and the cold values can be much lower still, as Si₃N₄'s was at 100 K.", "at_300_k_w_per_m_k": 0.755, "along_x_y_and_z_at_300_k_w_per_m_k": [0.774, 0.76, 0.731], "by_temperature_w_per_m_k": {"100 K": 0.431, "150 K": 0.561, "200 K": 0.651, "250 K": 0.712, "300 K": 0.755, "400 K": 0.806, "500 K": 0.834, "600 K": 0.85}}, "dielectric_response": {"method": "Perturbation theory in r²SCAN+rVV10 by our DFT code, on a shifted 2×2×2 mesh, with the ions' part from the harmonic modes at Γ. One soft mode can dominate that part in a cell.", "known_error": "These weren't themselves checked against measurements. In 356 oxide cells both constants were a median 2% above those of a method in VASP, whose static constant erred by about 25% against measured oxides. That one was 1.6 to 1.8 times too high for five of nine films with much La or Zr, and only 0.4 to 0.6 of the four highest measured constants, those of Nb₂O₅, SrTa₂O₆, LaLuO₃ and a bismuth borate.", "electronic_dielectric_constant": 4.46, "static_dielectric_constant": 16.8, "mean_born_charges_e": {"In": 3.31, "O": -2.15, "W": 5.64, "Zn": 2.12}}, "notes_on_the_results": {"remarks": ["1 of the 6 melts showed Bragg peaks at first, and ended amorphous only when cooled again, faster."]}, "run_times": ["r²SCAN+rVV10 relaxation, perturbation theory with a field and Allen–Feldman sums in our DFT code (100 atoms): 719 s on 16 vCPUs (AMD EPYC)."]}